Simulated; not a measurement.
{"material": "amorphous Al₀.₇Ga₀.₃O₁.₅ on monolayer WSe₂", "family": "amorphous insulators on monolayer channels", "design": {"channel": "WSe2", "host": "Al", "guest": "Ga", "share": 0.3, "nitrogen": 0}, "what": "one periodic stack of amorphous Al₀.₇Ga₀.₃O₁.₅ and monolayer WSe₂, with two interfaces", "formula": "Al42Ga18W12H8O94Se24", "method": "A stack is periodic, with one perfect trigonal prismatic sheet of 12 formula units between the two faces of a film of the insulator. The film was melted and quenched alone by the learned potential PET-MAD, with every mass set to 25 u, and four hydrogens on each face, which extra anions balance (two H₂O in an oxide). Restraints kept it within 21 Å, the anions apart, and each hydrogen on an anion near its face. That potential, with D3's dispersion, laid the sheet on the film and set the stack's height. Then r²SCAN+rVV10 relaxed its atoms for up to about eight steps at Γ, and r²SCAN at one other k-point lined up the sheet and the film's middle by the potentials at their atoms. The insulator's edges are medians over 6 cells of the glass alone, which PET-MAD quenched and r²SCAN relaxed. They are from PBE0 with 1/ε∞ of exact exchange, in one snapshot of PET-MAD's zero-point and 300 K vibrations. The sheet is cut from the 2H crystal, as r²SCAN+rVV10 relaxes that. Its edges are the free sheet's in HSE06, each moved as spin–orbit coupling moves r²SCAN's. The code is our DFT code, but for the crystal, the spin–orbit shifts and the glass's ε∞, which are VASP's.", "check_against_measurements": {"summary": "This method failed its check, against 20 barriers for holes by photoemission on MoS₂ and WS₂ of one or more layers. A change of insulator was 1.31 eV off (root mean square), where 0.5 was allowed and predicting no change gives 1.28. The values were 1.0 eV off, and the worst, one each of TiO₂ and ZnO, 2.5 eV. Three changes of channel on silica were 0.95 eV off, against 0.57. Six conduction edges by internal photoemission were from 0.4 eV too low to 1.4 eV too high. These figures are from before hydrogen was tethered to the anions in the melt. The channel's gap, which the barrier for electrons subtracts, is unchecked, as are the density, the permittivity and the bonds.", "properties": {}}, "caveats": ["The barriers rest on the dipoles of the film's faces, which the potential and the assumed amount of hydrogen set, and the standard errors leave that out. The potential feels no long-range field, and nothing keeps a film unpolarised. So a stack's barriers are for the film's middle, between faces whose own can differ by 2 eV. An insulator that is grown on a sheet may meet it quite differently, and its screening of the sheet's gap isn't included.", "A stack has a gap if r²SCAN gives it over 0.3 eV at its one k-point. The others are averaged in, and the mean is unsound if they are the majority.", "By our own rule, a cell is partly crystallised if its cations' strongest Bragg peak is over half a perfect crystal's. Glassy ones have 0.15 to 0.4 of it, and some lie between.", "The hybrid's gaps of these glasses can miss those of real films by about 2 eV either way. Silica's is 9.9 eV against a measured 8.9 (Afanas'ev and Stesmans, 2000).", "The quick quench leaves defects in some films, such as molecules of water, or silicon with under four anions."], "this_stack": {"electron_barrier_ev": -0.078, "hole_barrier_ev": 4.522, "r2scan_gap_at_one_k_point_ev": 1.686}, "mean_of_all_stacks": {"electron_barrier_ev": 0.31, "hole_barrier_ev": 4.136, "percent_with_a_gap": 100.0}, "partly_crystallised": false, "strongest_bragg_peak_of_the_cations": 0.229, "closest_pair_across_without_hydrogen": {"atoms": "Se–O", "angstrom": 2.79}, "hydrogens_on_no_anion": 0, "oxygens_with_two_or_more_hydrogens": 1, "quench_ps": 13.8, "structure_from_learned_potential": {"lattice_angstrom": [[11.424, 0.0, 0.0], [-5.712, 9.894, 0.0], [0.0, 0.0, 26.737]], "sites_fractional": [["W", 0.1915, 0.6766, 0.057], ["Se", 0.8581, 0.3425, 0.9946], ["Se", 0.8583, 0.3425, 0.1181], ["W", 0.3574, 0.0086, 0.0566], ["Se", 0.0252, 0.6783, 0.9957], ["Se", 0.0241, 0.6753, 0.1194], ["W", 0.1915, 0.1755, 0.0566], ["Se", 0.8584, 0.8417, 0.9943], ["Se", 0.856, 0.8422, 0.1191], ["W", 0.3585, 0.5084, 0.0566], ["Se", 0.0252, 0.176, 0.9941], ["Se", 0.0242, 0.175, 0.1185], ["W", 0.5245, 0.8416, 0.0563], ["Se", 0.1919, 0.5095, 0.9951], ["Se", 0.1914, 0.5089, 0.1188], ["W", 0.5238, 0.3417, 0.0564], ["Se", 0.1906, 0.0082, 0.9946], ["Se", 0.1922, 0.0101, 0.1191], ["W", 0.6905, 0.6752, 0.0563], ["Se", 0.3576, 0.3419, 0.9941], ["Se", 0.3581, 0.3419, 0.119], ["W", 0.8586, 0.0086, 0.0561], ["Se", 0.5243, 0.6745, 0.9939], ["Se", 0.5245, 0.6754, 0.1183], ["W", 0.691, 0.1754, 0.0564], ["Se", 0.3573, 0.842, 0.9941], ["Se", 0.359, 0.8427, 0.1189], ["W", 0.8581, 0.5098, 0.0564], ["Se", 0.5243, 0.175, 0.9943], ["Se", 0.5243, 0.1749, 0.1185], ["W", 0.0243, 0.8433, 0.0576], ["Se", 0.6913, 0.5085, 0.9942], ["Se", 0.6909, 0.5085, 0.1185], ["W", 0.0248, 0.3419, 0.0565], ["Se", 0.6918, 0.0093, 0.9941], ["Se", 0.6922, 0.0084, 0.1179], ["Ga", 0.8397, 0.1254, 0.4263], ["O", 0.2006, 0.9717, 0.5317], ["Ga", 0.5794, 0.62, 0.2709], ["O", 0.7309, 0.4623, 0.3434], ["Ga", 0.5233, 0.7775, 0.7274], ["O", 0.081, 0.4465, 0.7274], ["Al", 0.7826, 0.7415, 0.7224], ["O", 0.2525, 0.7593, 0.3888], ["O", 0.9225, 0.8169, 0.5436], ["O", 0.0711, 0.8938, 0.7981], ["O", 0.7424, 0.7353, 0.2997], ["Al", 0.276, 0.2991, 0.6586], ["O", 0.3661, 0.9326, 0.8235], ["O", 0.9565, 0.0762, 0.2882], ["Ga", 0.0259, 0.3338, 0.6149], ["O", 0.681, 0.6714, 0.5941], ["Al", 0.6839, 0.5275, 0.8042], ["O", 0.1915, 0.2519, 0.2363], ["O", 0.574, 0.015, 0.2209], ["Al", 0.3416, 0.4065, 0.3629], ["O", 0.1052, 0.4054, 0.5479], ["Ga", 0.6234, 0.1683, 0.3692], ["Ga", 0.6223, 0.3498, 0.2845], ["Al", 0.2589, 0.9632, 0.7886], ["O", 0.7024, 0.4296, 0.6321], ["O", 0.7046, 0.2896, 0.54], ["Ga", 0.3351, 0.1266, 0.3481], ["O", 0.8845, 0.2092, 0.2198], ["O", 0.4975, 0.9909, 0.3818], ["O", 0.2013, 0.8467, 0.7378], ["O", 0.1611, 0.0072, 0.2375], ["O", 0.1889, 0.5945, 0.4606], ["O", 0.9634, 0.1704, 0.5798], ["Al", 0.2041, 0.1889, 0.7521], ["O", 0.7781, 0.1562, 0.7537], ["O", 0.2436, 0.1763, 0.6049], ["O", 0.9011, 0.1313, 0.6732], ["O", 0.7192, 0.9523, 0.4139], ["Al", 0.9354, 0.5215, 0.857], ["Al", 0.133, 0.0181, 0.639], ["O", 0.6601, 0.7956, 0.5046], ["Ga", 0.0714, 0.7701, 0.5501], ["O", 0.1816, 0.687, 0.5564], ["Al", 0.1659, 0.7758, 0.6786], ["Ga", 0.8832, 0.5558, 0.6537], ["Ga", 0.5254, 0.8587, 0.2514], ["Al", 0.7425, 0.2383, 0.8099], ["O", 0.3873, 0.8013, 0.303], ["O", 0.0106, 0.642, 0.7022], ["Al", 0.8619, 0.7582, 0.607], ["Ga", 0.5247, 0.8619, 0.3531], ["O", 0.0424, 0.6207, 0.8075], ["O", 0.9931, 0.4858, 0.3843], ["O", 0.9361, 0.9342, 0.3558], ["O", 0.646, 0.1001, 0.8452], ["O", 0.8332, 0.6616, 0.768], ["O", 0.6581, 0.3369, 0.8029], ["O", 0.7942, 0.5464, 0.8617], ["Ga", 0.3753, 0.3476, 0.2595], ["O", 0.5337, 0.4231, 0.5524], ["O", 0.2357, 0.4715, 0.3838], ["Al", 0.6535, 0.79, 0.8366], ["Al", 0.0191, 0.2346, 0.2561], ["O", 0.1923, 0.4788, 0.8384], ["Ga", 0.7199, 0.1711, 0.2413], ["O", 0.666, 0.3896, 0.4583], ["O", 0.1649, 0.8846, 0.6325], ["O", 0.3747, 0.6052, 0.7211], ["O", 0.951, 0.4997, 0.4884], ["O", 0.9047, 0.3688, 0.8268], ["O", 0.9549, 0.9392, 0.6256], ["Al", 0.0611, 0.3837, 0.3626], ["Al", 0.0187, 0.7228, 0.7647], ["O", 0.0261, 0.5402, 0.9104], ["Al", 0.1336, 0.9347, 0.4668], ["O", 0.7517, 0.2249, 0.4184], ["O", 0.1898, 0.3965, 0.6457], ["O", 0.9469, 0.6792, 0.3953], ["O", 0.9074, 0.2207, 0.4846], ["O", 0.9407, 0.6544, 0.5945], ["O", 0.8514, 0.9142, 0.7406], ["O", 0.5222, 0.1595, 0.7239], ["Ga", 0.8047, 0.3306, 0.4776], ["O", 0.5655, 0.8443, 0.7906], ["Al", 0.2262, 0.7927, 0.3221], ["Al", 0.5176, 0.9397, 0.8344], ["O", 0.7386, 0.7212, 0.4283], ["O", 0.7079, 0.3319, 0.2267], ["Al", 0.6107, 0.764, 0.5689], ["Al", 0.6034, 0.4049, 0.3982], ["O", 0.8294, 0.6931, 0.6686], ["Al", 0.9498, 0.948, 0.7996], ["O", 0.0693, 0.3565, 0.3008], ["Al", 0.923, 0.5667, 0.3443], ["Al", 0.0453, 0.1145, 0.3475], ["O", 0.6108, 0.6793, 0.7153], ["Ga", 0.6415, 0.1125, 0.7069], ["O", 0.426, 0.173, 0.523], ["O", 0.5458, 0.4357, 0.7569], ["O", 0.426, 0.9272, 0.5889], ["O", 0.0372, 0.1273, 0.7772], ["O", 0.3207, 0.1465, 0.781], ["O", 0.4286, 0.2351, 0.2894], ["O", 0.1733, 0.124, 0.6906], ["O", 0.2521, 0.958, 0.321], ["Ga", 0.0741, 0.4718, 0.7919], ["Al", 0.5062, 0.2639, 0.7664], ["O", 0.4109, 0.9121, 0.4797], ["Al", 0.2953, 0.6332, 0.4104], ["Al", 0.3531, 0.923, 0.4212], ["O", 0.161, 0.1926, 0.5051], ["Al", 0.1097, 0.5406, 0.518], ["O", 0.2974, 0.3507, 0.7268], ["O", 0.8259, 0.9006, 0.8432], ["O", 0.4478, 0.7057, 0.586], ["O", 0.4545, 0.4359, 0.6544], ["Al", 0.8137, 0.9092, 0.3068], ["O", 0.4759, 0.728, 0.4049], ["Al", 0.464, 0.503, 0.719], ["O", 0.5534, 0.8349, 0.88], ["Al", 0.8987, 0.8027, 0.397], ["O", 0.9896, 0.2076, 0.3849], ["O", 0.9775, 0.9164, 0.4496], ["Al", 0.7393, 0.3076, 0.6055], ["O", 0.0853, 0.7625, 0.4783], ["O", 0.2271, 0.2143, 0.354], ["O", 0.9098, 0.3976, 0.6257], ["Ga", 0.8264, 0.8005, 0.4905], ["Al", 0.579, 0.3307, 0.5161], ["O", 0.6802, 0.2169, 0.3056], ["O", 0.5651, 0.4617, 0.2434], ["Al", 0.267, 0.161, 0.5411], ["O", 0.6186, 0.626, 0.83], ["Al", 0.63, 0.7911, 0.4385], ["Al", 0.5796, 0.9719, 0.6213], ["O", 0.5039, 0.2285, 0.3817], ["O", 0.4812, 0.4501, 0.3992], ["Al", 0.2196, 0.5305, 0.6899], ["O", 0.2608, 0.0082, 0.4224], ["O", 0.2444, 0.6839, 0.6557], ["O", 0.0615, 0.6684, 0.3064], ["Al", 0.322, 0.7412, 0.5958], ["O", 0.7022, 0.9314, 0.5983], ["Al", 0.5892, 0.4913, 0.6107], ["O", 0.6646, 0.925, 0.3084], ["O", 0.6627, 0.1472, 0.6349], ["O", 0.5275, 0.7122, 0.2301], ["O", 0.5577, 0.9241, 0.6861], ["Al", 0.0416, 0.6201, 0.4362], ["Ga", 0.3859, 0.9943, 0.531], ["Al", 0.0442, 0.2404, 0.5216], ["Al", 0.8933, 0.0935, 0.7358], ["O", 0.4014, 0.4835, 0.3037], ["Al", 0.8744, 0.0354, 0.6203], ["H", 0.081, 0.9252, 0.2278], ["H", 0.1961, 0.9846, 0.2682], ["H", 0.1738, 0.1567, 0.233], ["H", 0.6912, 0.365, 0.1958], ["H", 0.2845, 0.5298, 0.8272], ["H", 0.5934, 0.8773, 0.9115], ["H", 0.8032, 0.6246, 0.8791], ["H", 0.1039, 0.5324, 0.9012]]}, "structure_after_r2scan": {"lattice_angstrom": [[11.424, 0.0, 0.0], [-5.712, 9.894, 0.0], [0.0, 0.0, 26.737]], "sites_fractional": [["W", 0.2151, 0.686, 0.0576], ["Se", 0.8807, 0.3514, 0.9949], ["Se", 0.8823, 0.3532, 0.1196], ["W", 0.3821, 0.0186, 0.0574], ["Se", 0.0493, 0.6893, 0.996], ["Se", 0.0486, 0.6858, 0.1204], ["W", 0.2156, 0.1863, 0.0574], ["Se", 0.8827, 0.8525, 0.9949], ["Se", 0.8809, 0.8529, 0.1203], ["W", 0.3821, 0.5189, 0.0574], ["Se", 0.0488, 0.186, 0.9947], ["Se", 0.048, 0.1855, 0.1195], ["W", 0.5485, 0.8518, 0.0572], ["Se", 0.2154, 0.5194, 0.9952], ["Se", 0.2151, 0.5187, 0.12], ["W", 0.5483, 0.3518, 0.0572], ["Se", 0.2151, 0.019, 0.9951], ["Se", 0.2168, 0.0205, 0.1198], ["W", 0.7156, 0.6862, 0.0573], ["Se", 0.3819, 0.3523, 0.9948], ["Se", 0.3826, 0.3527, 0.1201], ["W", 0.8819, 0.0189, 0.0571], ["Se", 0.5488, 0.6848, 0.9947], ["Se", 0.5489, 0.6853, 0.1194], ["W", 0.7151, 0.1854, 0.0575], ["Se", 0.3812, 0.8519, 0.9949], ["Se", 0.3824, 0.8519, 0.12], ["W", 0.8829, 0.5195, 0.0571], ["Se", 0.5485, 0.1852, 0.9948], ["Se", 0.548, 0.185, 0.1197], ["W", 0.0487, 0.8537, 0.0583], ["Se", 0.7157, 0.5192, 0.9949], ["Se", 0.7157, 0.5191, 0.1194], ["W", 0.048, 0.3523, 0.0572], ["Se", 0.7154, 0.0192, 0.9947], ["Se", 0.7155, 0.018, 0.1195], ["Ga", 0.8346, 0.1235, 0.4266], ["O", 0.1938, 0.9691, 0.5319], ["Ga", 0.5778, 0.6212, 0.2724], ["O", 0.7271, 0.4615, 0.3434], ["Ga", 0.5157, 0.7734, 0.7273], ["O", 0.0713, 0.4407, 0.7253], ["Al", 0.7765, 0.7396, 0.7221], ["O", 0.2465, 0.7569, 0.3892], ["O", 0.915, 0.8133, 0.5441], ["O", 0.0652, 0.893, 0.7969], ["O", 0.7394, 0.7354, 0.3031], ["Al", 0.271, 0.2959, 0.6588], ["O", 0.36, 0.93, 0.822], ["O", 0.9524, 0.0754, 0.2882], ["Ga", 0.0127, 0.3198, 0.619], ["O", 0.6747, 0.6677, 0.5944], ["Al", 0.6802, 0.5272, 0.8042], ["O", 0.1903, 0.2527, 0.236], ["O", 0.5693, 0.0173, 0.2219], ["Al", 0.3366, 0.4058, 0.3617], ["O", 0.0955, 0.4017, 0.5496], ["Ga", 0.6177, 0.1657, 0.3685], ["Ga", 0.6204, 0.3512, 0.2836], ["Al", 0.2525, 0.9616, 0.7879], ["O", 0.6955, 0.4263, 0.6316], ["O", 0.698, 0.287, 0.5397], ["Ga", 0.3332, 0.1287, 0.3455], ["O", 0.8813, 0.209, 0.2199], ["O", 0.4927, 0.9886, 0.3822], ["O", 0.1954, 0.8448, 0.7372], ["O", 0.1551, 0.0067, 0.237], ["O", 0.1827, 0.5908, 0.4612], ["O", 0.9544, 0.1634, 0.579], ["Al", 0.1987, 0.1873, 0.7523], ["O", 0.7725, 0.1543, 0.7518], ["O", 0.2381, 0.1732, 0.6051], ["O", 0.9046, 0.1373, 0.6715], ["O", 0.714, 0.95, 0.4151], ["Al", 0.9328, 0.5183, 0.8569], ["Al", 0.128, 0.0154, 0.6392], ["O", 0.6539, 0.793, 0.5054], ["Ga", 0.065, 0.7672, 0.5504], ["O", 0.1749, 0.6838, 0.5564], ["Al", 0.1598, 0.7724, 0.6784], ["Ga", 0.877, 0.5516, 0.6537], ["Ga", 0.5234, 0.8611, 0.2513], ["Al", 0.7384, 0.2363, 0.8092], ["O", 0.3831, 0.7997, 0.3031], ["O", 0.0046, 0.6393, 0.7021], ["Al", 0.8558, 0.7543, 0.6073], ["Ga", 0.5197, 0.8599, 0.353], ["O", 0.0365, 0.6168, 0.8063], ["O", 0.9888, 0.485, 0.3843], ["O", 0.9329, 0.9364, 0.3569], ["O", 0.6403, 0.0966, 0.8431], ["O", 0.8281, 0.661, 0.7677], ["O", 0.6544, 0.3337, 0.8007], ["O", 0.7893, 0.5402, 0.8606], ["Ga", 0.3743, 0.3501, 0.2574], ["O", 0.5277, 0.4207, 0.5518], ["O", 0.2314, 0.4711, 0.3835], ["Al", 0.6456, 0.7866, 0.8367], ["Al", 0.0168, 0.2332, 0.2551], ["O", 0.1884, 0.47, 0.834], ["Ga", 0.7176, 0.173, 0.2406], ["O", 0.6598, 0.3871, 0.4577], ["O", 0.1582, 0.8806, 0.632], ["O", 0.3675, 0.6011, 0.7206], ["O", 0.9442, 0.497, 0.4881], ["O", 0.9008, 0.3654, 0.8257], ["O", 0.949, 0.9354, 0.6262], ["Al", 0.0567, 0.3826, 0.3627], ["Al", 0.0131, 0.7209, 0.7645], ["O", 0.0252, 0.5412, 0.9097], ["Al", 0.1267, 0.9307, 0.467], ["O", 0.7452, 0.2217, 0.4182], ["O", 0.1834, 0.3913, 0.6455], ["O", 0.9409, 0.6776, 0.3956], ["O", 0.9005, 0.2187, 0.4849], ["O", 0.9339, 0.6502, 0.5945], ["O", 0.8471, 0.9146, 0.7382], ["O", 0.513, 0.1576, 0.722], ["Ga", 0.7982, 0.3278, 0.4772], ["O", 0.5576, 0.8403, 0.7901], ["Al", 0.2226, 0.7915, 0.3219], ["Al", 0.5108, 0.9361, 0.834], ["O", 0.7323, 0.7191, 0.4288], ["O", 0.7117, 0.3368, 0.2273], ["Al", 0.6042, 0.76, 0.5694], ["Al", 0.5985, 0.4035, 0.3973], ["O", 0.8235, 0.6895, 0.6687], ["Al", 0.9435, 0.9468, 0.7985], ["O", 0.0673, 0.3514, 0.3016], ["Al", 0.9185, 0.5662, 0.3443], ["Al", 0.0417, 0.1163, 0.3471], ["O", 0.6047, 0.6771, 0.7147], ["Ga", 0.6323, 0.1093, 0.7068], ["O", 0.4199, 0.1704, 0.5232], ["O", 0.5412, 0.4346, 0.7569], ["O", 0.4191, 0.9231, 0.5887], ["O", 0.0311, 0.1262, 0.7763], ["O", 0.3158, 0.1453, 0.7809], ["O", 0.4264, 0.2369, 0.2881], ["O", 0.1683, 0.1209, 0.6908], ["O", 0.2508, 0.9572, 0.3219], ["Ga", 0.0677, 0.4682, 0.7902], ["Al", 0.5009, 0.2624, 0.7657], ["O", 0.403, 0.9082, 0.4798], ["Al", 0.2894, 0.6314, 0.4108], ["Al", 0.3473, 0.9215, 0.4209], ["O", 0.1556, 0.1926, 0.5057], ["Al", 0.1015, 0.5357, 0.5186], ["O", 0.292, 0.3483, 0.7266], ["O", 0.8175, 0.8992, 0.8408], ["O", 0.4414, 0.7023, 0.5863], ["O", 0.449, 0.4334, 0.6542], ["Al", 0.8109, 0.9105, 0.3075], ["O", 0.4698, 0.7263, 0.4054], ["Al", 0.4585, 0.5003, 0.7189], ["O", 0.5459, 0.8322, 0.8792], ["Al", 0.8914, 0.8009, 0.3966], ["O", 0.985, 0.2073, 0.3854], ["O", 0.9704, 0.9123, 0.4503], ["Al", 0.7321, 0.3042, 0.6052], ["O", 0.0784, 0.759, 0.4787], ["O", 0.2236, 0.2143, 0.3532], ["O", 0.9017, 0.392, 0.6262], ["Ga", 0.8202, 0.7983, 0.4906], ["Al", 0.5729, 0.3283, 0.5155], ["O", 0.675, 0.216, 0.3054], ["O", 0.5654, 0.4648, 0.2442], ["Al", 0.2609, 0.159, 0.541], ["O", 0.6121, 0.6232, 0.8294], ["Al", 0.6231, 0.7885, 0.4391], ["Al", 0.5722, 0.9679, 0.6214], ["O", 0.4989, 0.2268, 0.3811], ["O", 0.4761, 0.4484, 0.3979], ["Al", 0.2128, 0.5263, 0.6891], ["O", 0.2547, 0.0052, 0.4235], ["O", 0.2381, 0.6804, 0.6554], ["O", 0.0575, 0.6679, 0.3068], ["Al", 0.3149, 0.7372, 0.5955], ["O", 0.6955, 0.9266, 0.5996], ["Al", 0.5826, 0.4876, 0.6103], ["O", 0.6621, 0.9266, 0.3095], ["O", 0.6562, 0.1432, 0.6345], ["O", 0.5294, 0.7157, 0.2317], ["O", 0.55, 0.9209, 0.6861], ["Al", 0.0359, 0.6177, 0.4364], ["Ga", 0.3786, 0.9913, 0.5308], ["Al", 0.0381, 0.2397, 0.5223], ["Al", 0.8898, 0.0947, 0.7347], ["O", 0.397, 0.4833, 0.3028], ["Al", 0.8682, 0.0307, 0.6202], ["H", 0.0809, 0.925, 0.2238], ["H", 0.1902, 0.9807, 0.2663], ["H", 0.1738, 0.1587, 0.2307], ["H", 0.7021, 0.3728, 0.1959], ["H", 0.2811, 0.5224, 0.8233], ["H", 0.5786, 0.8674, 0.9122], ["H", 0.7798, 0.5926, 0.8869], ["H", 0.1025, 0.5303, 0.9032]]}, "definitions": "The barrier for holes is the channel's valence edge less the insulator's, and that for electrons is the insulator's conduction edge less the channel's. By our own rule, the glass's valence edge passes over one filled level for every 20 anions, which in oxides usually puts it 0.2 to 0.7 eV under the highest, and with nitrogen can put it further. Its conduction edge passes over up to as many empty levels that are spread over fewer than ten atoms.", "run_times": ["r²SCAN and HSE06 on the channel in our DFT code, 2 runs (3 to 12 atoms): 24 to 45 s each on 16 vCPUs (AMD EPYC, Intel Xeon).", "melt, quench and vibrations of the glass with PET-MAD, 6 runs (125 atoms): 1,809 to 3,033 s each on 4 vCPUs (AMD EPYC, Intel Xeon).", "r²SCAN relaxation of the glass in our DFT code, 6 runs (125 atoms): 130 to 569 s each on 16 vCPUs (AMD EPYC).", "levels of the glass in our DFT code, once with HSE06 and twice with dielectric-dependent PBE0, 6 runs (125 atoms): 205 to 572 s each on 16 vCPUs (AMD EPYC, Intel Xeon).", "melt and quench of the film with PET-MAD, 16 runs (162 atoms): 1,930 to 3,237 s each on 4 vCPUs (AMD EPYC).", "relaxation of the sheet on the film with PET-MAD and D3, 16 runs (198 atoms): 364 to 980 s each on 4 vCPUs (AMD EPYC).", "r²SCAN+rVV10 relaxation of the stack in our DFT code, 16 runs (198 atoms): 70 to 210 s each on 16 vCPUs (AMD EPYC, Intel Xeon)."]}